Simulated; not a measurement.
{"material": "amorphous Hf₀.₆Si₀.₄O₂ on GaAs", "family": "amorphous insulators on silicon, germanium and other cubic channels", "design": {"channel": "GaAs", "host": "Hf", "guest": "Si", "share": 0.4, "nitrogen": 0}, "what": "one periodic stack of amorphous Hf₀.₆Si₀.₄O₂ and GaAs(001), with two interfaces", "formula": "Ga48Hf27As40O102Si18", "method": "A stack is periodic, with two abrupt interfaces on GaAs(001), and has no native oxide, interlayer, hydrogen or fixed charge. Both of the channel's faces end in Ga. The insulator has just enough extra anions to take the electrons of the faces' cut bonds. The insulator was melted and quenched between the faces by the learned potential PET-MAD, with every mass set to 25 u, under restraints that keep the channel whole, its back bonds free of anions, the anions apart and the film unpolarised. Then r²SCAN relaxed it for up to about eight steps at one k-point, with the channel's inner planes held, and lined up the two sides by the potentials at their atoms. The insulator's edges are medians over 6 cells of the glass alone, which PET-MAD quenched and r²SCAN relaxed. They are from PBE0 with 1/ε∞ of exact exchange, in one snapshot of PET-MAD's zero-point and 300 K vibrations. The channel's edges are HSE06's at r²SCAN's lattice, with the valence edge raised as spin–orbit coupling raises r²SCAN's. The code is our DFT code, but for the channel's lattice and spin–orbit shift and the glass's ε∞, which are VASP's.", "check_against_measurements": {"summary": "This method failed its check, against internal photoemission from one group on 12 channels and photoemission from seven groups on silicon. Between channels, a change in the insulator's conduction edge over the channel's valence edge was 0.68 eV off (root mean square), where 0.5 was allowed and predicting no change gives 0.70. A change of insulator was 0.69 eV off for electrons, against 0.64, and 0.87 for holes, against 0.92. Without silica, both were about twice as far off as predicting no change. Against internal photoemission, the conduction edges of insulators other than silica lay 0.5 eV too low on silicon, on average, and 0.5 eV too high on germanium. Barriers for holes were 0.7 eV too high on average, and Al₂O₃'s and HfO₂'s on silicon 0.9 to 2.3 eV too high. Nine of the alloy channels weren't compared, SiGe among them. The channel's gap, which the barrier for electrons subtracts, is unchecked, as are the density, the permittivity and the bonds.", "properties": {}}, "caveats": ["The potential feels no long-range field, and it sets where the ions near the interface end up, and so the interface's dipole. Melting eight pairs again in r²SCAN moved their mean barriers by up to 0.7 eV, and the standard errors leave that out.", "A stack has a gap if r²SCAN gives it over 0.3 eV at its one k-point. The others are averaged in, and the mean is unsound if they are the majority.", "By our own rule, a cell is partly crystallised if its cations' strongest Bragg peak is over half a perfect crystal's. Glassy ones have 0.15 to 0.4 of it, and some lie between.", "The hybrid's gaps of these glasses can miss those of real films by about 2 eV either way. Silica's is 9.9 eV against a measured 8.9 (Afanas'ev and Stesmans, 2000)."], "this_stack": {"electron_barrier_ev": 2.968, "hole_barrier_ev": 3.175, "r2scan_gap_at_one_k_point_ev": 1.798}, "mean_of_all_stacks": {"electron_barrier_ev": 2.735, "hole_barrier_ev": 3.408, "percent_with_a_gap": 100.0}, "partly_crystallised": false, "strongest_bragg_peak_of_the_cations": 0.243, "mean_atom_of_the_channel_faces": {"bonds_to_insulator_anions": 2.0, "bonds_to_insulator_cations": 0.0, "bonds_along_the_face": 0.0, "share_with_under_four_bonds": 0.0}, "largest_force_left_ev_angstrom": 0.111, "quench_ps": 13.8, "structure_from_learned_potential": {"lattice_angstrom": [[11.336, 0.0, 0.0], [0.0, 11.336, 0.0], [0.0, 0.0, 34.325]], "sites_fractional": [["Ga", 0.0208, 0.0462, 0.4132], ["Ga", 0.2477, 0.2547, 0.4028], ["Ga", 0.9698, 0.4288, 0.4154], ["Ga", 0.2433, 0.7571, 0.4106], ["Ga", 0.5403, 0.0414, 0.4134], ["Ga", 0.7324, 0.2647, 0.411], ["Ga", 0.4576, 0.4763, 0.4133], ["Ga", 0.7735, 0.7573, 0.419], ["As", 0.1188, 0.3771, 0.3659], ["As", 0.3814, 0.1194, 0.37], ["As", 0.1169, 0.8874, 0.3734], ["As", 0.3706, 0.629, 0.3715], ["As", 0.6133, 0.3897, 0.3707], ["As", 0.8658, 0.1321, 0.3727], ["As", 0.6366, 0.8784, 0.3778], ["As", 0.8855, 0.6183, 0.377], ["Ga", 0.9957, 0.2459, 0.3285], ["Ga", 0.2489, 0.9979, 0.3303], ["Ga", 0.9981, 0.7494, 0.3327], ["Ga", 0.2505, 0.5056, 0.3287], ["Ga", 0.5006, 0.2528, 0.3299], ["Ga", 0.7532, 0.9994, 0.331], ["Ga", 0.5035, 0.7507, 0.332], ["Ga", 0.7523, 0.5095, 0.3322], ["As", 0.125, 0.125, 0.289], ["As", 0.375, 0.375, 0.289], ["As", 0.125, 0.625, 0.289], ["As", 0.375, 0.875, 0.289], ["As", 0.625, 0.125, 0.289], ["As", 0.875, 0.375, 0.289], ["As", 0.625, 0.625, 0.289], ["As", 0.875, 0.875, 0.289], ["Ga", 0.0, 0.0, 0.2477], ["Ga", 0.25, 0.25, 0.2477], ["Ga", 0.0, 0.5, 0.2477], ["Ga", 0.25, 0.75, 0.2477], ["Ga", 0.5, 0.0, 0.2477], ["Ga", 0.75, 0.25, 0.2477], ["Ga", 0.5, 0.5, 0.2477], ["Ga", 0.75, 0.75, 0.2477], ["As", 0.125, 0.375, 0.2064], ["As", 0.375, 0.125, 0.2064], ["As", 0.125, 0.875, 0.2064], ["As", 0.375, 0.625, 0.2064], ["As", 0.625, 0.375, 0.2064], ["As", 0.875, 0.125, 0.2064], ["As", 0.625, 0.875, 0.2064], ["As", 0.875, 0.625, 0.2064], ["Ga", 0.0, 0.25, 0.1651], ["Ga", 0.25, 0.0, 0.1651], ["Ga", 0.0, 0.75, 0.1651], ["Ga", 0.25, 0.5, 0.1651], ["Ga", 0.5, 0.25, 0.1651], ["Ga", 0.75, 0.0, 0.1651], ["Ga", 0.5, 0.75, 0.1651], ["Ga", 0.75, 0.5, 0.1651], ["As", 0.125, 0.125, 0.1238], ["As", 0.375, 0.375, 0.1238], ["As", 0.125, 0.625, 0.1238], ["As", 0.375, 0.875, 0.1238], ["As", 0.625, 0.125, 0.1238], ["As", 0.875, 0.375, 0.1238], ["As", 0.625, 0.625, 0.1238], ["As", 0.875, 0.875, 0.1238], ["Ga", 0.9976, 0.9994, 0.0817], ["Ga", 0.2597, 0.2457, 0.0827], ["Ga", 0.0002, 0.4972, 0.0836], ["Ga", 0.2546, 0.7465, 0.0834], ["Ga", 0.4995, 0.0009, 0.0808], ["Ga", 0.7619, 0.2384, 0.082], ["Ga", 0.5, 0.4945, 0.0838], ["Ga", 0.7527, 0.7518, 0.0825], ["As", 0.128, 0.3697, 0.046], ["As", 0.3903, 0.1367, 0.0369], ["As", 0.1323, 0.8765, 0.0427], ["As", 0.3699, 0.6115, 0.0432], ["As", 0.6335, 0.3676, 0.0455], ["As", 0.8751, 0.1103, 0.035], ["As", 0.6278, 0.8728, 0.0403], ["As", 0.8814, 0.6278, 0.0414], ["Ga", 0.0214, 0.2397, 0.0031], ["Ga", 0.239, 0.0232, 0.0042], ["Ga", 0.028, 0.7346, 0.0028], ["Ga", 0.228, 0.5015, 0.0018], ["Ga", 0.5598, 0.2412, 0.9941], ["Ga", 0.7243, 0.9978, 0.9903], ["Ga", 0.5095, 0.7262, 0.0071], ["Ga", 0.7319, 0.5153, 0.0077], ["Si", 0.5675, 0.6517, 0.4749], ["O", 0.5329, 0.3456, 0.9533], ["O", 0.5307, 0.3616, 0.8512], ["Hf", 0.462, 0.7594, 0.8108], ["O", 0.1306, 0.1651, 0.4288], ["O", 0.6156, 0.7029, 0.9071], ["O", 0.9677, 0.6131, 0.4722], ["O", 0.8555, 0.6109, 0.6039], ["O", 0.1633, 0.7366, 0.6585], ["O", 0.1412, 0.7737, 0.8044], ["Hf", 0.2104, 0.8142, 0.8538], ["O", 0.7971, 0.6648, 0.7992], ["Hf", 0.5046, 0.7018, 0.7017], ["Si", 0.2548, 0.7122, 0.693], ["Si", 0.8687, 0.9649, 0.5999], ["O", 0.2535, 0.7615, 0.9138], ["Hf", 0.5149, 0.4711, 0.5425], ["O", 0.322, 0.4631, 0.7968], ["O", 0.6997, 0.491, 0.8806], ["O", 0.8001, 0.7859, 0.8786], ["Si", 0.7737, 0.3353, 0.7757], ["O", 0.6197, 0.5742, 0.7008], ["O", 0.1349, 0.1351, 0.9782], ["O", 0.6198, 0.4468, 0.5858], ["O", 0.8583, 0.9832, 0.5536], ["O", 0.9652, 0.0419, 0.6254], ["O", 0.2273, 0.9869, 0.8764], ["O", 0.574, 0.0382, 0.859], ["O", 0.8321, 0.8163, 0.4666], ["O", 0.9354, 0.8327, 0.6056], ["O", 0.631, 0.1154, 0.9731], ["O", 0.7568, 0.912, 0.9444], ["O", 0.7261, 0.005, 0.7047], ["O", 0.156, 0.6378, 0.4296], ["Hf", 0.9014, 0.1761, 0.881], ["Hf", 0.9122, 0.8819, 0.9098], ["O", 0.2796, 0.2055, 0.4897], ["O", 0.6108, 0.813, 0.8392], ["O", 0.0676, 0.5617, 0.7799], ["O", 0.7046, 0.2125, 0.785], ["O", 0.2936, 0.3714, 0.8717], ["O", 0.1263, 0.5023, 0.8915], ["O", 0.9669, 0.8884, 0.6845], ["O", 0.8388, 0.5811, 0.7264], ["O", 0.5608, 0.7885, 0.652], ["O", 0.9134, 0.3181, 0.773], ["Hf", 0.6425, 0.8881, 0.8929], ["O", 0.8423, 0.3558, 0.4354], ["O", 0.6069, 0.6079, 0.9858], ["O", 0.9696, 0.7543, 0.7554], ["Si", 0.4154, 0.8876, 0.4761], ["Hf", 0.778, 0.458, 0.6095], ["O", 0.1072, 0.2493, 0.8969], ["Hf", 0.0843, 0.6464, 0.9218], ["O", 0.2707, 0.963, 0.9533], ["O", 0.1244, 0.0723, 0.5311], ["O", 0.1883, 0.6911, 0.7337], ["Si", 0.1034, 0.5673, 0.4656], ["Hf", 0.0217, 0.1726, 0.7732], ["O", 0.9561, 0.3619, 0.9762], ["Hf", 0.7083, 0.6564, 0.8474], ["O", 0.1486, 0.0484, 0.7903], ["Hf", 0.3823, 0.3475, 0.9245], ["Hf", 0.1865, 0.5477, 0.5577], ["O", 0.5597, 0.8843, 0.72], ["O", 0.4435, 0.5113, 0.9068], ["O", 0.4771, 0.5506, 0.4615], ["Si", 0.0928, 0.6967, 0.7684], ["O", 0.0808, 0.4157, 0.5578], ["Hf", 0.5943, 0.9468, 0.6632], ["Si", 0.6734, 0.3711, 0.8526], ["O", 0.4706, 0.7079, 0.7592], ["O", 0.316, 0.8526, 0.4455], ["O", 0.5075, 0.3235, 0.5118], ["O", 0.8604, 0.4785, 0.5294], ["O", 0.9704, 0.2692, 0.5143], ["Hf", 0.8897, 0.0319, 0.6813], ["O", 0.3644, 0.9, 0.5195], ["Si", 0.8416, 0.694, 0.7553], ["Hf", 0.1723, 0.0974, 0.9203], ["O", 0.9841, 0.0393, 0.4671], ["O", 0.9885, 0.7898, 0.9538], ["O", 0.891, 0.3362, 0.9045], ["Si", 0.2885, 0.0325, 0.7875], ["O", 0.4235, 0.7902, 0.9683], ["O", 0.1854, 0.5856, 0.5036], ["O", 0.9542, 0.1122, 0.7256], ["Hf", 0.8217, 0.6225, 0.4996], ["O", 0.7511, 0.9796, 0.6278], ["O", 0.9989, 0.0449, 0.911], ["Si", 0.9367, 0.7063, 0.5823], ["O", 0.0722, 0.6642, 0.5785], ["Hf", 0.4106, 0.4965, 0.8438], ["O", 0.0949, 0.3502, 0.8313], ["Hf", 0.7183, 0.089, 0.824], ["O", 0.3598, 0.5146, 0.5626], ["Si", 0.3491, 0.8495, 0.9348], ["O", 0.4387, 0.0238, 0.6711], ["O", 0.872, 0.7378, 0.5402], ["O", 0.7146, 0.39, 0.737], ["O", 0.521, 0.7865, 0.4749], ["Si", 0.3296, 0.975, 0.6977], ["O", 0.1915, 0.9055, 0.595], ["O", 0.1362, 0.6231, 0.9794], ["Hf", 0.398, 0.0571, 0.8646], ["O", 0.7935, 0.0162, 0.8779], ["Hf", 0.1614, 0.419, 0.7834], ["O", 0.4684, 0.0205, 0.4638], ["O", 0.7557, 0.793, 0.7369], ["O", 0.4454, 0.9049, 0.9025], ["O", 0.7277, 0.2412, 0.8644], ["Hf", 0.6025, 0.5449, 0.9295], ["O", 0.0488, 0.7809, 0.8814], ["O", 0.604, 0.1811, 0.4359], ["O", 0.7535, 0.4571, 0.9569], ["O", 0.077, 0.8372, 0.5137], ["O", 0.3446, 0.9124, 0.8156], ["O", 0.2748, 0.4025, 0.9628], ["O", 0.342, 0.8295, 0.6991], ["Hf", 0.102, 0.8944, 0.6446], ["O", 0.5471, 0.6012, 0.8281], ["O", 0.0842, 0.4281, 0.4553], ["O", 0.6913, 0.9691, 0.7829], ["O", 0.3363, 0.0199, 0.7431], ["O", 0.6947, 0.6422, 0.452], ["Si", 0.9475, 0.371, 0.5457], ["O", 0.7375, 0.4197, 0.8134], ["O", 0.9366, 0.558, 0.9311], ["O", 0.9114, 0.1352, 0.8254], ["Hf", 0.1004, 0.1824, 0.4889], ["O", 0.3356, 0.6824, 0.8437], ["O", 0.6154, 0.6065, 0.5181], ["Hf", 0.4405, 0.2221, 0.4723], ["Si", 0.1489, 0.3715, 0.8739], ["O", 0.3772, 0.3369, 0.4311], ["Si", 0.7371, 0.4974, 0.7071], ["O", 0.3563, 0.1303, 0.8145], ["O", 0.8799, 0.3371, 0.5861], ["Hf", 0.9268, 0.9114, 0.5045], ["O", 0.3573, 0.6172, 0.6853], ["O", 0.3458, 0.1677, 0.9092], ["O", 0.2026, 0.9959, 0.6777], ["Si", 0.8892, 0.4264, 0.9406], ["Hf", 0.2022, 0.9243, 0.5404], ["O", 0.1456, 0.2769, 0.753], ["Si", 0.6852, 0.9145, 0.7405], ["O", 0.7776, 0.4414, 0.6656]]}, "structure_after_r2scan": {"lattice_angstrom": [[11.336, 0.0, 0.0], [0.0, 11.336, 0.0], [0.0, 0.0, 34.325]], "sites_fractional": [["Ga", 0.0189, 0.0461, 0.4125], ["Ga", 0.2479, 0.2545, 0.4031], ["Ga", 0.9693, 0.4314, 0.4147], ["Ga", 0.2431, 0.7569, 0.4098], ["Ga", 0.5399, 0.0427, 0.4126], ["Ga", 0.7329, 0.2653, 0.4103], ["Ga", 0.4575, 0.4783, 0.4123], ["Ga", 0.7733, 0.7565, 0.4182], ["As", 0.1196, 0.3774, 0.366], ["As", 0.3808, 0.1194, 0.3699], ["As", 0.1155, 0.8871, 0.3733], ["As", 0.3703, 0.6299, 0.3708], ["As", 0.6131, 0.3908, 0.3702], ["As", 0.8648, 0.1318, 0.3721], ["As", 0.6361, 0.879, 0.3776], ["As", 0.8857, 0.6178, 0.3768], ["Ga", 0.9964, 0.2463, 0.3287], ["Ga", 0.2483, 0.9972, 0.3303], ["Ga", 0.998, 0.7487, 0.3324], ["Ga", 0.25, 0.5049, 0.3287], ["Ga", 0.5005, 0.253, 0.3299], ["Ga", 0.7523, 0.9988, 0.3306], ["Ga", 0.5042, 0.7518, 0.3319], ["Ga", 0.7526, 0.509, 0.3319], ["As", 0.125, 0.125, 0.289], ["As", 0.375, 0.375, 0.289], ["As", 0.125, 0.625, 0.289], ["As", 0.375, 0.875, 0.289], ["As", 0.625, 0.125, 0.289], ["As", 0.875, 0.375, 0.289], ["As", 0.625, 0.625, 0.289], ["As", 0.875, 0.875, 0.289], ["Ga", 0.0, 0.0, 0.2477], ["Ga", 0.25, 0.25, 0.2477], ["Ga", 0.0, 0.5, 0.2477], ["Ga", 0.25, 0.75, 0.2477], ["Ga", 0.5, 0.0, 0.2477], ["Ga", 0.75, 0.25, 0.2477], ["Ga", 0.5, 0.5, 0.2477], ["Ga", 0.75, 0.75, 0.2477], ["As", 0.125, 0.375, 0.2064], ["As", 0.375, 0.125, 0.2064], ["As", 0.125, 0.875, 0.2064], ["As", 0.375, 0.625, 0.2064], ["As", 0.625, 0.375, 0.2064], ["As", 0.875, 0.125, 0.2064], ["As", 0.625, 0.875, 0.2064], ["As", 0.875, 0.625, 0.2064], ["Ga", 0.0, 0.25, 0.1651], ["Ga", 0.25, 0.0, 0.1651], ["Ga", 0.0, 0.75, 0.1651], ["Ga", 0.25, 0.5, 0.1651], ["Ga", 0.5, 0.25, 0.1651], ["Ga", 0.75, 0.0, 0.1651], ["Ga", 0.5, 0.75, 0.1651], ["Ga", 0.75, 0.5, 0.1651], ["As", 0.125, 0.125, 0.1238], ["As", 0.375, 0.375, 0.1238], ["As", 0.125, 0.625, 0.1238], ["As", 0.375, 0.875, 0.1238], ["As", 0.625, 0.125, 0.1238], ["As", 0.875, 0.375, 0.1238], ["As", 0.625, 0.625, 0.1238], ["As", 0.875, 0.875, 0.1238], ["Ga", 0.9972, 0.9998, 0.0813], ["Ga", 0.2598, 0.2454, 0.0826], ["Ga", 0.9993, 0.4977, 0.0837], ["Ga", 0.254, 0.7472, 0.0831], ["Ga", 0.4992, 0.0011, 0.0805], ["Ga", 0.7611, 0.239, 0.0817], ["Ga", 0.4989, 0.4953, 0.0836], ["Ga", 0.7521, 0.7518, 0.0825], ["As", 0.1267, 0.3695, 0.0463], ["As", 0.3898, 0.1373, 0.0361], ["As", 0.1322, 0.8776, 0.0421], ["As", 0.3673, 0.6106, 0.0425], ["As", 0.6313, 0.3683, 0.0452], ["As", 0.8736, 0.1107, 0.0343], ["As", 0.6258, 0.8715, 0.04], ["As", 0.8796, 0.6269, 0.0412], ["Ga", 0.0211, 0.2404, 0.0028], ["Ga", 0.2375, 0.0245, 0.0031], ["Ga", 0.0249, 0.7361, 0.0032], ["Ga", 0.224, 0.5006, 0.0013], ["Ga", 0.5572, 0.2424, 0.9936], ["Ga", 0.72, 0.9979, 0.9902], ["Ga", 0.5069, 0.7257, 0.0065], ["Ga", 0.7296, 0.5157, 0.0073], ["Si", 0.5682, 0.6524, 0.4735], ["O", 0.53, 0.3477, 0.9528], ["O", 0.5257, 0.3585, 0.8525], ["Hf", 0.4585, 0.7597, 0.8122], ["O", 0.1259, 0.1661, 0.4271], ["O", 0.6143, 0.6989, 0.9064], ["O", 0.9647, 0.6139, 0.4707], ["O", 0.8499, 0.6133, 0.6028], ["O", 0.1743, 0.7436, 0.6575], ["O", 0.1225, 0.7667, 0.8065], ["Hf", 0.2036, 0.8127, 0.8536], ["O", 0.798, 0.6548, 0.8005], ["Hf", 0.511, 0.7068, 0.7035], ["Si", 0.2605, 0.7299, 0.6942], ["Si", 0.8738, 0.9683, 0.5993], ["O", 0.251, 0.7616, 0.9132], ["Hf", 0.5121, 0.4741, 0.5407], ["O", 0.3287, 0.4592, 0.7958], ["O", 0.698, 0.4877, 0.8793], ["O", 0.7968, 0.7871, 0.8782], ["Si", 0.7624, 0.325, 0.7737], ["O", 0.612, 0.5672, 0.701], ["O", 0.1346, 0.1367, 0.977], ["O", 0.6177, 0.4481, 0.5835], ["O", 0.8608, 0.9857, 0.553], ["O", 0.975, 0.043, 0.6236], ["O", 0.2251, 0.9866, 0.8754], ["O", 0.5723, 0.0355, 0.8576], ["O", 0.829, 0.8166, 0.4659], ["O", 0.9345, 0.8339, 0.6053], ["O", 0.6288, 0.1167, 0.9725], ["O", 0.7497, 0.9106, 0.9441], ["O", 0.7449, 0.989, 0.7057], ["O", 0.1559, 0.6377, 0.4291], ["Hf", 0.9009, 0.1769, 0.8808], ["Hf", 0.9081, 0.883, 0.91], ["O", 0.2783, 0.2074, 0.485], ["O", 0.6081, 0.8126, 0.8391], ["O", 0.0907, 0.566, 0.7657], ["O", 0.6971, 0.2004, 0.7837], ["O", 0.2882, 0.3742, 0.8714], ["O", 0.1219, 0.5035, 0.893], ["O", 0.9815, 0.895, 0.6839], ["O", 0.8305, 0.5645, 0.7279], ["O", 0.574, 0.7933, 0.6543], ["O", 0.9027, 0.3119, 0.7716], ["Hf", 0.6392, 0.8866, 0.8931], ["O", 0.8427, 0.3561, 0.4344], ["O", 0.6048, 0.6077, 0.985], ["O", 0.9586, 0.7475, 0.7532], ["Si", 0.4174, 0.8879, 0.4744], ["Hf", 0.7746, 0.4591, 0.6078], ["O", 0.102, 0.2482, 0.8928], ["Hf", 0.0792, 0.6482, 0.9227], ["O", 0.2681, 0.9638, 0.9521], ["O", 0.132, 0.0753, 0.5293], ["O", 0.1881, 0.75, 0.7341], ["Si", 0.1011, 0.5684, 0.465], ["Hf", 0.0195, 0.1745, 0.7726], ["O", 0.9585, 0.3636, 0.9756], ["Hf", 0.7055, 0.6558, 0.8484], ["O", 0.146, 0.0466, 0.7885], ["Hf", 0.3785, 0.3484, 0.9241], ["Hf", 0.1835, 0.5487, 0.5574], ["O", 0.5642, 0.895, 0.7222], ["O", 0.4403, 0.5112, 0.9068], ["O", 0.4764, 0.5518, 0.4607], ["Si", 0.0904, 0.7078, 0.7652], ["O", 0.0784, 0.4167, 0.5572], ["Hf", 0.6048, 0.9519, 0.6652], ["Si", 0.6686, 0.3679, 0.8516], ["O", 0.4747, 0.7161, 0.7603], ["O", 0.3174, 0.8548, 0.4436], ["O", 0.5039, 0.3262, 0.5104], ["O", 0.8595, 0.4793, 0.5288], ["O", 0.9684, 0.2687, 0.5138], ["Hf", 0.8989, 0.0347, 0.6798], ["O", 0.3669, 0.8973, 0.518], ["Si", 0.8345, 0.6795, 0.7557], ["Hf", 0.1696, 0.0983, 0.919], ["O", 0.9823, 0.0399, 0.4665], ["O", 0.9824, 0.7915, 0.9545], ["O", 0.8887, 0.337, 0.9044], ["Si", 0.2859, 0.03, 0.786], ["O", 0.4222, 0.793, 0.9678], ["O", 0.1802, 0.5882, 0.5036], ["O", 0.9616, 0.1184, 0.7234], ["Hf", 0.82, 0.623, 0.4989], ["O", 0.7591, 0.9882, 0.6284], ["O", 0.9974, 0.0451, 0.9108], ["Si", 0.934, 0.7078, 0.5818], ["O", 0.0689, 0.6643, 0.5786], ["Hf", 0.4084, 0.4969, 0.8441], ["O", 0.0908, 0.3702, 0.8295], ["Hf", 0.7203, 0.0831, 0.8241], ["O", 0.3579, 0.5179, 0.5609], ["Si", 0.3461, 0.8498, 0.9341], ["O", 0.4522, 0.036, 0.6711], ["O", 0.8727, 0.739, 0.5391], ["O", 0.7042, 0.3739, 0.7338], ["O", 0.5235, 0.7877, 0.4724], ["Si", 0.34, 0.9851, 0.6957], ["O", 0.1925, 0.9015, 0.5916], ["O", 0.1331, 0.6246, 0.9797], ["Hf", 0.3962, 0.0579, 0.8641], ["O", 0.793, 0.0166, 0.8784], ["Hf", 0.1685, 0.4219, 0.781], ["O", 0.47, 0.0206, 0.4628], ["O", 0.7391, 0.771, 0.737], ["O", 0.442, 0.904, 0.9013], ["O", 0.727, 0.2397, 0.863], ["Hf", 0.6005, 0.5404, 0.9294], ["O", 0.0443, 0.7829, 0.8824], ["O", 0.6046, 0.1816, 0.4347], ["O", 0.7514, 0.4538, 0.9568], ["O", 0.0761, 0.8397, 0.5109], ["O", 0.3372, 0.9083, 0.8135], ["O", 0.2705, 0.4006, 0.9625], ["O", 0.3572, 0.8403, 0.695], ["Hf", 0.1119, 0.8997, 0.6427], ["O", 0.5435, 0.6017, 0.8284], ["O", 0.0833, 0.4289, 0.455], ["O", 0.7167, 0.9572, 0.7838], ["O", 0.3361, 0.0239, 0.7417], ["O", 0.6947, 0.64, 0.4503], ["Si", 0.9455, 0.3707, 0.5452], ["O", 0.7228, 0.4113, 0.8103], ["O", 0.9314, 0.5598, 0.9313], ["O", 0.913, 0.135, 0.8253], ["Hf", 0.0985, 0.1837, 0.4874], ["O", 0.3279, 0.68, 0.8429], ["O", 0.6152, 0.6092, 0.5169], ["Hf", 0.4416, 0.2241, 0.4705], ["Si", 0.1436, 0.3761, 0.8729], ["O", 0.3795, 0.339, 0.4292], ["Si", 0.7277, 0.4871, 0.7063], ["O", 0.3543, 0.1263, 0.8136], ["O", 0.8768, 0.3367, 0.5854], ["Hf", 0.9243, 0.9111, 0.5034], ["O", 0.3563, 0.6257, 0.6921], ["O", 0.3427, 0.1692, 0.9078], ["O", 0.2163, 0.0042, 0.6731], ["Si", 0.8875, 0.4266, 0.9407], ["Hf", 0.2036, 0.9237, 0.5373], ["O", 0.1456, 0.2768, 0.7534], ["Si", 0.6943, 0.9051, 0.7416], ["O", 0.7693, 0.4388, 0.6637]]}, "definitions": "The barrier for holes is the channel's valence edge less the insulator's, and that for electrons is the insulator's conduction edge less the channel's. By our own rule, the glass's valence edge passes over one filled level for every 20 anions, which in oxides usually puts it 0.2 to 0.7 eV under the highest, and with nitrogen can put it further. Its conduction edge passes over up to as many empty levels that are spread over fewer than ten atoms.", "run_times": ["r²SCAN and HSE06 on the channel's crystal in our DFT code (8 atoms): 46 s on 16 vCPUs (Intel Xeon).", "melt, quench and vibrations of the glass with PET-MAD, 6 runs (105 atoms): 1,187 to 1,259 s each on 4 vCPUs (Intel Xeon).", "r²SCAN relaxation of the glass in our DFT code, 6 runs (105 atoms): 178 to 429 s each on 16 vCPUs (AMD EPYC, Intel Xeon).", "levels of the glass in our DFT code, once with HSE06 and twice with dielectric-dependent PBE0, 6 runs (105 atoms): 356 to 573 s each on 16 vCPUs (AMD EPYC, Intel Xeon).", "melt and quench of the insulator on the channel with PET-MAD, 10 runs (235 atoms): 519 to 1,441 s each on 16 vCPUs (AMD EPYC, Intel Xeon).", "r²SCAN relaxation of the stack in our DFT code, 10 runs (235 atoms): 245 to 468 s each on 16 vCPUs (AMD EPYC, Intel Xeon)."]}